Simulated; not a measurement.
{"formula": "Sr2Rh3Zn", "space_group": "R-3m", "property": "optical response and colour of a metal", "method": {"name": "r²SCAN", "program": "dft", "known_error": "In our tests on 21 metals, its reflectance near 633 nm missed the measured one by 4 percentage points in the median, but by 19 to 28 in copper, TiN and AuAl₂, and in an earlier test by 38 in VN."}, "notes": ["The spectrum is that of independent particles, without local fields or spin–orbit coupling. The free electrons' damping isn't calculated, but taken as 0.1 eV. The transitions between bands are smeared by 0.1 eV, and their lifetimes, which would smooth peaks and dips, are left out.", "A reflectance is a flat surface's at normal incidence, and the colour is that of its mirror reflection in daylight. They and ε are means over polarisations. The film is free-standing and has that mean ε, and the sunlight is AM1.5G. The sphere is far smaller than the wavelength, and a value for a range is a mean over photon energy.", "The lowest plasmon is taken as the first energy at which ε₁ rises through zero with an ε₂ under 2, or under 5 if that zero is sharp. The strongest peak of energy loss can lie far higher."], "structure": {"cell": {"a": 5.583, "c": 12.713}, "sites": [["Sr", "6c", 0, 0, 0.3749], ["Rh", "9d", 0.5, 0, 0.5], ["Zn", "3a", 0, 0, 0]], "relaxed_in": "r²SCAN", "starting_structure": "a calculated one from the Alexandria database"}, "values": {"unscreened_plasma_energy_of_free_electrons_eV": 3.13, "least_unscreened_plasma_energy_over_polarisations_eV": 1.97, "polarisation_of_plasmon_and_onset": "across c", "lowest_plasmon_eV": 7.04, "interband_onset_eV": null, "reflectance_percent": {"450 nm": 52, "550 nm": 57, "633 nm": 59, "650 nm": 60}, "permittivity_at_633_nm": {"ε1": -3.9, "ε2": 18}, "interband_ε2": {"0.5 eV": 50, "0.75 eV": 63, "1 eV": 40, "1.25 eV": 36, "1.5 eV": 24, "2 eV": 17, "3 eV": 11, "5 eV": 6.5}, "plasmonic_quality_−ε1/ε2_at_633_nm": 0.22, "colour_CIELAB": {"L*": 81, "a*": -2, "b*": 5, "C*": 5}, "sunlight_absorbed_by_an_opaque_piece_percent": 39, "daylight_through_a_10_nm_film_percent": 26, "width_of_hyperbolic_range_eV": 0.0, "absorption_of_a_small_sphere_in_water_um2_per_um3": {"400 to 700 nm": 20, "700 to 1350 nm": 4.4}, "mean_interband_ε2_from_800_to_2500_nm": 43}, "ground_state": {"method": "r²SCAN", "program": "dft", "energy_above_hull_meV_per_atom": 0, "magnetic_order": "none"}, "notes_on_the_results": {"notes": ["The free electrons' plasma energy is 3.13 eV (3.6 across c and 2.0 along c). The plasmon is given for light polarised across c, where the crystal conducts best. That polarisation's ε₁ first rises through zero at 0.49 eV, but with an ε₂ of 66 that is too damped to count as a plasmon. The lowest zero that is sharp, or has little loss, is the plasmon at 7.04 eV. By axis, the lowest plasmons are: 7.04 eV (a zero at 0.49 eV is too damped) across c and none under 8 eV (a zero at 0.23 eV is too damped) along c.", "Up to 8 eV, the mean ε₂ of the transitions between bands has a local peak of 64 at 0.7 eV. For light polarised across c, the ε₂ of the transitions between bands is already over 1 at 0.3 eV, the lowest energy that is looked at, so no onset is given. A clear window, in which it stays under 1 just above the plasmon, is looked for only where the plasmon lies under 5 eV.", "At 633 nm, by axis, ε is −8.3 + 15i across c and 5.1 + 23i along c. Depending on the polarisation, it reflects 62% across c and 53% along c, a contrast of 9 points.", "The absorption of a small sphere of it in water has no strong, clear peak between 0.5 and 5 eV, but rises to 79 μm² per μm³ by 5 eV. The sphere's plasmon needs ε₁ near −3.5 and a small ε₂.", "From 0.75 eV to 2.33 eV, ε₁ is negative for one polarisation and positive for another, and that is the widest of several such stretches. But to count as hyperbolic it has to be larger in size than ε₂ in both, and no such range is 0.05 eV wide. Within that stretch it comes nearest at 1.21 eV, where ε is −19 + 37i across c and 20 + 39i along c."]}, "run_times": {"this_property": ["r²SCAN single point with independent-particle optics (6 atoms, 8×8×8 k-mesh, 59 empty bands): 14 min on 4 vCPUs (AMD EPYC)."]}}